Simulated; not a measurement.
{"formula": "ZrAuIn", "space_group": "F-43m", "property": "effective masses", "method": {"name": "r²SCAN without spin–orbit coupling or phonons, as the bare bands' conductivity masses, averaged over each edge's carriers at 300 K", "program": "The DFT code and BoltzTraP2 26.3.1", "known_error": "In our tests against HSE06 with spin–orbit coupling, r²SCAN's mean masses were 8% off for the electrons of 12 semiconductors and 13% off for the holes of nine, which were mostly too light."}, "notes": ["The distance to the next band is the least at one k-point, among the states within 0.1 eV of the edge.", "Spin–orbit coupling on its heavy atoms can change the masses markedly.", "Spin–orbit coupling splits a degenerate valence top, and in our tests on nine cubic crystals made the holes' density-of-states mass 1.8 times lighter.", "The remaining notes are on the crystal's structure and ground state.", "In an intermetallic compound, boride, carbide or silicide of a transition metal, the gap in r²SCAN can be too wide as well as too narrow.", "With spin–orbit coupling a gap in r²SCAN is usually too narrow, so it needn't be nearer the real one than the gap without."], "structure": {"cell": {"a": 6.467}, "sites": [["Zr", "4a", 0, 0, 0], ["Au", "4c", 0.25, 0.25, 0.25], ["In", "4b", 0.5, 0.5, 0.5]], "relaxed_in": "r²SCAN", "starting_structure": "a calculated one from the Materials Project"}, "values": {"electron_mass_mₑ": 0.41, "electron_density_of_states_mass_mₑ": 1.1, "effective_density_of_conduction_states_at_300_K_per_cm3": 3e+19, "conduction_bottom_at": "X", "distance_to_the_next_conduction_band_eV": 0.99, "hole_mass_mₑ": 1.1, "hole_density_of_states_mass_mₑ": 4.7, "effective_density_of_valence_states_at_300_K_per_cm3": 2.6e+20, "valence_top_at": "Γ", "distance_to_the_next_valence_band_eV": 0.0}, "ground_state": {"method": "r²SCAN", "program": "dft", "energy_above_hull_meV_per_atom": 0, "magnetic_order": "none"}, "notes_on_the_results": {"notes": ["Three bands meet at the valence top."]}, "run_times": {"this_property": ["r²SCAN single point with band energies, 7 runs (3 atoms, 7×7×7 k-mesh): from 6 s (bands at 35 k-points) to 15 s (bands at 320 k-points) on 4 vCPUs (AMD EPYC), summing to 75 s.", "BoltzTraP2, band interpolation and Boltzmann transport (3 atoms, 4 bands, 595 irreducible k-points): 43 s on 4 vCPUs (AMD EPYC).", "Together these used 7.9 vCPU-minutes."]}}